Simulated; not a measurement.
{"fragment": "H", "formula": "H", "covered_by": "chd*, 3 in the cell, or 1.9 a nm²", "abbreviations": {"chd": "1,3-cyclohexadiene, C6H8"}, "face": "RuAl(100)", "about": "Part of a network of reactions for the thermal atomic layer deposition of RuAl on itself. The slab was cut from the crystal at rev-vdW-DF2's lattice (a = 2.993 Å), and is 8.8 Å thick, with its lowest 57% of atoms held and Al outermost. In rev-vdW-DF2 it had the lowest surface energy of 8 endings of 5 low-index faces that aren't polar, each in its smallest cell, at chemical potentials midway between those of the film's equilibria with its two neighbouring solids. In rev-vdW-DF2's tests of this slab with Cl, CO and an adatom, a finer k-mesh than the energies' moved an energy of adsorption by up to 0.02 eV (0.9%), a wider cell (where the site was the same) by 0.02 eV (0.9%), and more held layers by 0.02 eV (1.2%), where the percentages are of those energies' mean size.", "method": "Plane-wave PAW DFT in our DFT code. rev-vdW-DF2 made the structures and vibrations, from starts that learned potentials proposed, and r²SCAN+rVV10, optB88-vdW and RPBE are single points on those structures. optB88-vdW is close kin to rev-vdW-DF2, so their agreement shows little. RPBE has no dispersion, so it binds large fragments too weakly, to the slab and to each other. A star marks what is adsorbed. Energies are electronic, with no zero-point energy unless they say so. PET-MAD ran with D3 dispersion. The slab is Al72Ru54, with its lowest 72 atoms held, in a cell of 1.61 nm² by 25 Å, with a dipole correction. Its k-mesh is 2×2 shifted for structures and 3×3 for energies, which are extrapolated from a Gaussian smearing of 0.2 eV. Each energy had a search for lower electronic states. rev-vdW-DF2's also tested for a magnet, and the other methods have spin only where it found one. In a bond or a structure the slab's atoms are marked (s) and the layer's (l), and z is from the slab's highest atom under the layer alone. Atoms count as bonded within 1.22 times the sum of their covalent radii plus 0.1 Å, and hollows of different stacking aren't told apart. Wavenumbers are with the slab held still, so by the reduced mass the stretch of a bond to one of its atoms is too low, by up to about half where that atom is much the lighter. The layer is held still too, so the stretch of a heavy atom's bond to one of its light atoms can be several times too low. The layer's copies are spectators, and whatever the equation names is added to them. Every structure has that same count, which stay whole on the slab but are arranged anew, and its energy is taken against the layer alone, as its own search arranged it, which needn't be the lowest way. What is added can squeeze the spectators into the rest of a small cell, which can cost more than on a wide face at this coverage. Only a metal atom that is added, bare or in a complex, may bond to spectators, and not if one of its ligands is their like. Any other bond to one counts as another species, and so as another step. Whether such a layer would form, or last at a process's temperature, isn't tested here.", "the_layer_alone_in_rev-vdW-DF2": {"copies_by_their_bonds": {"C to 1 Al (×4)": 2, "C to 1 Al (×3)": 1}}, "known_errors": ["Against 9 binding energies of H, O and small molecules on Ru, Rh and Ir, derived from measurements, the mean absolute error was 0.33 eV (29% of the mean size) in rev-vdW-DF2, 0.49 (43%) in r²SCAN+rVV10, 0.33 (29%) in optB88-vdW and 0.29 (25%) in RPBE. In rev-vdW-DF2, all of them were too strong. RPBE's error is mostly that of NH₃ and two alkanes, which it binds too weakly or not at all. In rev-vdW-DF2, 7 differences between them of over 0.2 eV (0.61 on average) were 25% off, and 100% had the right sign. So rev-vdW-DF2 missed our pass mark (0.2 eV and 25%, with differences under 50% off and 85% right in sign). Trends between faces are barely tested. No measured case had a halogen, a precursor or a large ligand, or was on Mo or a compound.", "That check is of clean faces. Among spectators only two values were checked, water's binding among O on Ru and CO's barrier to burning among O on Rh (with 0.44 of a layer, against the measured 0.5), and the mean absolute error was 0.18 eV (20% of the mean size) in rev-vdW-DF2, 0.33 (37%) in r²SCAN+rVV10, 0.18 (21%) in optB88-vdW and 0.27 (30%) in RPBE. These are too few for a pass.", "A lower arrangement may exist. A fragment that is no step's reactant has seldom had such a start.", "Of 161 random states and tops on covered faces, a search twice as long from another seed found one lower by over 0.1 eV for 29 (18%), by 1.12 eV at most, and only a higher one for 25. It found one for 1 of the 2 that had none.", "In 14 random cases with no spin in the narrower cells, VASP's r²SCAN+rVV10 gave the saddles' heights over their two ends within 0.008 eV of this program's on average (1.0% of their mean size), and 0.04 eV at worst."], "search": "The learned potential PET-MAD relaxed 68 starts, and then 48 changes to the lowest. Some were set aside, as it bonded to a spectator (2 starts); a spectator broke up (1 start). Another learned potential relaxed the lowest again. DFT relaxed 4 of the proposed structures.", "reaction": "0.5 H2(g) → H*", "its_energy_eV": {"covered": {"rev-vdW-DF2": -0.24, "r²SCAN+rVV10": -0.39, "optB88-vdW": -0.19, "RPBE": -0.05, "range": "0.34 eV, 156% of their mean size (0.20 eV without RPBE)", "signs": "agree"}, "clean": {"rev-vdW-DF2": -0.19, "r²SCAN+rVV10": -0.1, "optB88-vdW": -0.25, "RPBE": -0.16}}, "rise_from_the_clean_face_eV": {"rev-vdW-DF2": -0.05, "r²SCAN+rVV10": -0.29, "optB88-vdW": 0.05, "RPBE": 0.11, "range": "0.40 eV, 320% of their mean size (0.34 eV without RPBE)", "signs": "differ"}, "in_rev-vdW-DF2": {"bonded": "H to 1 Ru", "bonded_on_the_clean_face": "H to 1 Al", "bonds_to_the_slab_Å": {"H1–Ru(s)": [1.67]}, "bader_charge_e": -0.39, "work_function_eV": {"the_layer_alone": 3.58, "with_it": 3.55}, "wavenumbers_cm-1": "490 550 1749", "to_the_nearest_spectators_Å": ["H1–H(l) 2.19", "H1–H(l) 2.72", "H1–C(l) 3.20"], "structure_Å": "H1 0.00 0.00 0.29; Ru(s) 0.05 -0.09 -1.37; H(l) 0.28 -1.75 1.58; H(l) -1.71 0.85 2.23; C(l) 0.16 2.70 2.01"}, "notes": ["Some of the clean face's values are from a cell of another width."], "doubts": ["Some of these results are doubtful; see the notes after them."], "notes_on_the_results": {"doubts": ["H* had the program's warning on its electronic state: density in vacuum."]}, "run_times": ["a search for a fragment's layers with the learned potential PET-MAD (252 atoms): 9,763 s on 16 vCPUs (AMD EPYC).", "anneals by molecular dynamics, and relaxations with a learned potential, and not DFT (168 atoms): 52 s on one shared H100.", "relaxations with a learned potential, and not DFT, 2 runs (168 to 169 atoms): 1 to 2 s each on one shared H100.", "rev-vdW-DF2 relaxation of a slab in our DFT code, 9 runs (168 to 169 atoms): 188 to 432 s each on 16 vCPUs (AMD EPYC, Intel Xeon).", "rev-vdW-DF2 single point on a slab in our DFT code, with a search for lower electronic states, 5 runs (168 to 169 atoms): 141 to 972 s each on 16 vCPUs (AMD EPYC, Intel Xeon).", "a search for a fragment's poses with the learned potential PET-MAD (127 atoms): 40 s on 16 vCPUs (AMD EPYC).", "a search for a fragment's poses among spectators with the learned potential PET-MAD (169 atoms): 593 s on 16 vCPUs (Intel Xeon).", "r²SCAN+rVV10 single point on a slab in our DFT code, with a search for lower electronic states, 2 runs (168 to 169 atoms): 221 to 395 s each on 16 vCPUs (AMD EPYC, Intel Xeon).", "optB88-vdW single point on a slab in our DFT code, with a search for lower electronic states, 2 runs (168 to 169 atoms): 201 to 227 s each on 16 vCPUs (Intel Xeon).", "RPBE single point on a slab in our DFT code, with a search for lower electronic states, 2 runs (168 to 169 atoms): 54 to 90 s each on 16 vCPUs (AMD EPYC, Intel Xeon).", "rev-vdW-DF2 force constants of an adsorbate by finite differences in our DFT code (169 atoms): 156 s on 16 vCPUs (AMD EPYC)."]}